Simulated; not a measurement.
{"formula": "CaCO3·6H2O", "space_group": "C2/c", "property": "relaxed structure and formation energy", "method": {"name": "r²SCAN+rVV10", "program": "dft", "known_error": "On molecular and organic crystals with hydrogen in our tests, none with a Hubbard U, it put 14 formation energies 0.1 eV per atom below their measured enthalpies, and made volumes 5% too small, on average. Its competing phases and elements may have used any of our builds. Put on one zero, their energies agreed within 0.13 meV per atom in nine of ten, but about one magnetic run in fifty ended in another state."}, "notes": ["The hull is built from a list of measured and predicted phases of these elements, in the same method. Most of those were relaxed by a learned potential and then loosely by DFT, which in a few left the potential's cell as it was.", "The formation energy leaves out zero-point energy, which matters with so much hydrogen.", "The cohesive energy is relative to free atoms, and not to free molecules.", "A label such as H1 counts that element's sites, in the structure's order.", "The formation energy is relative to fcc Ca, H₂ molecules, graphite and O₂ molecules.", "Our list of phases has no other structure of this formula, so none was compared.", "In a crystal of molecules, the gap in r²SCAN+rVV10 was typically 35 to 45% narrower than by G₀W₀ in our tests."], "values": {"formation_energy_eV_per_atom": -1.38, "energy_above_hull_meV_per_atom": 0, "cohesive_energy_eV_per_atom": 4.14, "band_gap_eV": 5.63, "gap_is_direct": true, "least_direct_gap_eV": 5.63, "density_g_per_cm3": 1.93, "volume_Å3_per_atom": 7.79, "magnetic_order": "none", "dimensions_of_bonding": 0, "is_polar": false, "nearest_neighbours_Å": {"H–O": 0.98, "C–O": 1.28, "Ca–O": 2.38}, "neighbours": {"Ca": "8 O at 2.38 to 2.52 Å", "H1, H3, H5 and H6": "1 O at 0.98 to 0.99 Å, facing 1 O at 1.70 to 1.74 Å (O–H···O 162 to 178°)", "H2 and H4": "1 O at 0.98 Å, facing 1 O at 1.82 to 1.83 Å (O–H···O 163 to 171°)", "C": "3 O (1 at 1.28 and 2 at 1.29 Å)", "O1": "1 C at 1.28 Å", "O2": "1 C at 1.29 Å and 1 Ca at 2.43 Å", "O3, O4 and O5": "2 H at 0.98 to 0.99 Å (105 to 108° apart) and 1 Ca at 2.38 to 2.52 Å"}, "shortest_distances_of_other_pairs_Å": {"Ca–C": 2.82}, "lowest_mixture_of_other_formulas": [{"formula": "H2O", "space_group": "R-3", "share_of_atoms": 0.783, "formation_energy_eV_per_atom": -1.067, "structure_is_from": "the Materials Project"}, {"formula": "CaCO3", "space_group": "Pnma", "share_of_atoms": 0.217, "formation_energy_eV_per_atom": -2.484, "structure_is_from": "the Materials Project"}], "energy_above_that_mixture_meV_per_atom": -4}, "measured": ["Measured at 253 K: a = 8.826 Å, b = 8.313 Å, c = 11.023 Å and β = 110.42° (Tateno and Kyono, Journal of Mineralogical and Petrological Sciences 109, 157, 2014; COD 1545152). The relaxed volume is 5.5% smaller. In the measured cell, the relaxed fractional coordinates put every atom but H within 0.10 Å of its measured place, and every H within 0.28 Å. A measured place of H is often rough, above all where it was found with X-rays, which hardly see H and put it too near the atom that it is bonded to.", "Measured: density 1.831 g/cm³ (ikaite, X-ray density from cell).", "Measured: volume 8.22 Å³/atom (233 K, diffraction).", "Measured: volume 8.38 Å³/atom (263 K, diffraction).", "Measured: volume 8.24 Å³/atom (253 K, diffraction)."], "structure": {"cell": {"a": 8.599, "b": 8.222, "c": 10.83, "beta": 110.64}, "sites": [["Ca", "4e", 0, 0.1496, 0.25], ["H", "8f", 0.0779, 0.1902, 0.0012], ["H", "8f", 0.1257, 0.3974, 0.6497], ["H", "8f", 0.1289, 0.4941, 0.334], ["H", "8f", 0.1567, 0.3394, 0.0945], ["H", "8f", 0.1857, 0.4075, 0.5266], ["H", "8f", 0.2149, 0.1155, 0.6419], ["C", "4e", 0, 0.8064, 0.25], ["O", "4e", 0, 0.6503, 0.25], ["O", "8f", 0.0242, 0.1135, 0.6561], ["O", "8f", 0.1242, 0.2252, 0.0939], ["O", "8f", 0.1729, 0.3852, 0.3636], ["O", "8f", 0.2097, 0.4444, 0.618]], "relaxed_in": "r²SCAN+rVV10", "before_relaxation": {"source": "a measured one from the Crystallography Open Database", "space_group": "C2/c", "cell": {"a": 8.826, "b": 8.313, "c": 11.023, "beta": 110.42}, "sites": [["Ca", "4e", 0, 0.1471, 0.25], ["H", "8f", 0.077, 0.192, 0.0066], ["H", "8f", 0.126, 0.419, 0.6402], ["H", "8f", 0.1342, 0.486, 0.35], ["H", "8f", 0.163, 0.316, 0.0898], ["H", "8f", 0.1715, 0.436, 0.5289], ["H", "8f", 0.221, 0.1017, 0.633], ["C", "4e", 0, 0.8058, 0.25], ["O", "4e", 0, 0.6521, 0.25], ["O", "8f", 0.026, 0.115, 0.6591], ["O", "8f", 0.1134, 0.2228, 0.091], ["O", "8f", 0.171, 0.3852, 0.3587], ["O", "8f", 0.2129, 0.4411, 0.6172]]}}, "notes_on_the_results": {"notes": ["DFT reaches this structure both by itself and after a learned potential has taken the relaxation's first steps. No distortion of lower symmetry was looked for, except any that an order of spins or orbitals brings, so the crystal may be unstable against one.", "Its volume ends 5% smaller than in the measured structure from which it began. The calculation leaves out thermal and zero-point expansion.", "Through its 8 O, Ca shares an edge with 1 C. Through its 3 O, C shares an edge with 1 Ca.", "The strongest bonds, judged by their lengths, form separate CaH₁₂CO₉ groups, and the shortest contact between those is H–O at 1.70 Å. Between atoms other than H it is O–O at 2.68 Å.", "The relaxed crystal is itself among the listed phases, one from the Materials Project, and the Materials Project or the COD lists a sample in its space group.", "No moments survive from a start with parallel spins.", "The band gap is direct, at Γ. The valence bands are as high at the zone-boundary point k = (0, 1, 0), to within 0.01 eV. Here k is in the reciprocal axes of the conventional cell."]}, "run_times": {"relaxation_and_ground_state": ["The learned potential PET-MAD, first guess at the structure, which DFT may not use (46 atoms): 14 s on 4 vCPUs (AMD EPYC).", "r²SCAN+rVV10 single point, 2 runs (46 atoms, 30 k-points, spin-polarised): 25 to 32 s each on 4 vCPUs (Intel Xeon).", "r²SCAN+rVV10 relaxation, 3 runs (46 atoms): from 3 s (120 k-points, 2 steps) to 5 s (30 k-points, 9 steps) on one H100 GPU, summing to 13 s.", "r²SCAN+rVV10 relaxation (46 atoms, 24 k-points, 6 steps): 14 s on 4 vCPUs (AMD EPYC 9R45).", "r²SCAN+rVV10 single point with band energies, 2 runs (46 atoms, 30 k-points): 16 s (bands at 10 k-points) and 29 s (bands at 72 k-points) on 4 vCPUs.", "Together these used 8.7 vCPU-minutes and 13 s of an H100."]}}